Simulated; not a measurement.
{"formula": "Sn2Se3", "space_group": "R-3c", "property": "Bader charges", "method": {"name": "r²SCAN+rVV10, with Bader's analysis of the density", "program": "our DFT code", "known_error": "In our tests on over 100 crystals, our DFT code's and VASP's mean charges of an element differed by 0.01 e in the median, and by about 0.3 e at most, in perchlorates, where our DFT code's match a calculation with all the electrons."}, "notes": ["A Bader charge is not an oxidation state: in a salt it's usually smaller, and in an alloy it also counts how the atoms share the space.", "Our own script averages the atoms' charges, and gives any maximum of the density on a bond between two like atoms of a non-metal or metalloid to those atoms.", "Electrons between the atoms, as in an electride, count as an atom's unless the density has a maximum there.", "The values leave out spin–orbit coupling."], "caution": "The crystal's structure or ground state is in some doubt; see the notes after the results.", "structure": {"cell": {"a": 6.951, "c": 19.609}, "sites": [["Sn", "12c", 0, 0, 0.1558], ["Se", "18e", 0.3177, 0, 0.25]], "relaxed_in": "r²SCAN+rVV10", "starting_structure": "a calculated one from the Alexandria database"}, "values": {"mean_charges_e": {"Sn": 1.14, "Se": -0.76}, "mean_basin_volumes_Å3": {"Sn": 20.0, "Se": 32.2}}, "ground_state": {"method": "r²SCAN+rVV10", "program": "our DFT code", "energy_above_hull_meV_per_atom": 130, "magnetic_order": "none"}, "notes_on_the_results": {"notes": ["The remaining notes are on the crystal's structure and ground state.", "Another structure of this formula, one built by analogy with a form of Sn₂S₃, in space group Pnma, lies 125 meV per atom below the crystal."]}, "run_times": {"this_property": ["Our DFT code, r²SCAN+rVV10 single point with Bader charges (10 atoms, 7×7×7 k-mesh): 12 s on 16 vCPUs (AMD EPYC)."]}}